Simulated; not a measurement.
{"formula": "LuNiP", "space_group": "P6_3/mmc", "property": "optical response and colour of a metal", "method": {"name": "r²SCAN", "program": "dft", "known_error": "In our tests on 21 metals, its reflectance near 633 nm missed the measured one by 4 percentage points in the median, but by 19 to 28 in copper, TiN and AuAl₂, and in an earlier test by 38 in VN."}, "notes": ["The spectrum is that of independent particles, without local fields or spin–orbit coupling. The free electrons' damping isn't calculated, but taken as 0.1 eV. The transitions between bands are smeared by 0.1 eV, and their lifetimes, which would smooth peaks and dips, are left out.", "A reflectance is a flat surface's at normal incidence, and the colour is that of its mirror reflection in daylight. They and ε are means over polarisations. The film is free-standing and has that mean ε, and the sunlight is AM1.5G. The sphere is far smaller than the wavelength, and a value for a range is a mean over photon energy.", "The lowest plasmon is taken as the first energy at which ε₁ rises through zero with an ε₂ under 2, or under 5 if that zero is sharp. The strongest peak of energy loss can lie far higher. Over 8 eV ε₁ often grazes zero, so the plasmon can be many eV wide, and another zero could have counted. Its energy hasn't been tested against measurement."], "values": {"unscreened_plasma_energy_of_free_electrons_eV": 3.94, "least_unscreened_plasma_energy_over_polarisations_eV": 3.69, "polarisation_of_plasmon_and_onset": "none, as they are those of the mean ε", "lowest_plasmon_eV": 17.63, "interband_onset_eV": null, "reflectance_percent": {"450 nm": 30, "550 nm": 48, "633 nm": 51, "650 nm": 50}, "permittivity_at_633_nm": {"ε1": 0.28, "ε2": 18}, "interband_ε2": {"0.5 eV": 24, "0.75 eV": 15, "1 eV": 16, "1.25 eV": 15, "1.5 eV": 13, "2 eV": 17, "3 eV": 6.6, "5 eV": 9.3}, "colour_CIELAB": {"L*": 74, "a*": 0, "b*": 20, "C*": 20}, "sunlight_absorbed_by_an_opaque_piece_percent": 53, "daylight_through_a_10_nm_film_percent": 37, "width_of_hyperbolic_range_eV": 0.0, "absorption_of_a_small_sphere_in_water_um2_per_um3": {"400 to 700 nm": 21, "700 to 1350 nm": 7.8}, "mean_interband_ε2_from_800_to_2500_nm": 16}, "structure": {"cell": {"a": 3.828, "c": 15.004}, "sites": [["Lu", "2a", 0, 0, 0], ["Lu", "2b", 0, 0, 0.25], ["Ni", "4f", "1/3", "2/3", 0.1302], ["P", "4f", "1/3", "2/3", 0.6217]], "relaxed_in": "r²SCAN", "starting_structure": "a calculated one from the Materials Project"}, "ground_state": {"method": "r²SCAN", "program": "dft", "energy_above_hull_meV_per_atom": 0, "magnetic_order": "none"}, "notes_on_the_results": {"notes": ["The free electrons' plasma energy is 3.94 eV (4.1 across c and 3.7 along c). The mean ε₁ first rises through zero at 0.99 eV, but with an ε₂ of 17 that is too damped to count as a plasmon. The lowest zero that is sharp, or has little loss, is the plasmon at 17.63 eV.", "Up to 8 eV, the mean ε₂ of the transitions between bands has local peaks of 19 at 1.9 eV and 10 at 4.6 eV. It is already over 1 at 0.3 eV, the lowest energy that is looked at, so no onset is given. A clear window, in which it stays under 1 just above the plasmon, is looked for only where the plasmon lies under 5 eV.", "At 633 nm, by axis, ε is −2.2 + 21i across c and 5.3 + 13i along c. Depending on the polarisation, it reflects 56% across c and 41% along c, a contrast of 15 points.", "Between 0.5 and 5 eV, a small sphere of it in water absorbs with its most prominent peak at 2.41 eV, where its cross-section for each volume is 28 μm² per μm³ and ε is −0.65 + 6.9i for the polarisation that absorbs most. By 5 eV that cross-section has risen further, to 39. The sphere's plasmon needs ε₁ near −3.5 and a small ε₂.", "From 1.92 eV to 2.45 eV, ε₁ is negative for one polarisation and positive for another, and that is the widest of several such stretches. But to count as hyperbolic it has to be larger in size than ε₂ in both, and no such range is 0.05 eV wide. Within that stretch it comes nearest at 2.07 eV, where ε is −5.6 + 16i across c and 4.8 + 14i along c."]}, "run_times": {"this_property": ["r²SCAN single point with independent-particle optics (12 atoms, 363 k-points, 98 empty bands): 19 min on 4 vCPUs (AMD EPYC)."]}}